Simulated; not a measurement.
{"material": "HfO2 with Ce on 6.25% of the cation sites, as a (111) film at -2% biaxial strain", "wanted": "its permittivity, stiffness and piezoelectric constants", "series": ["Fluorite oxides with 2 Ce on cation sites, in a cell of 32 formula units, as a (111) film at -2% strain: the host changes", "HfO2 with 2 X on cation sites, in a cell of 32 formula units, as a (111) film at -2% strain: the element X changes", "HfO2 with 2 Ce on cation sites, in a cell of 32 formula units, as a (111) film: the strain changes", "HfO2 with n Ce on cation sites, in a cell of 32 formula units, as a (111) film at -2% strain: the number n changes"], "method": "Plane-wave PAW DFT in our DFT code, at 0 K, in a neutral periodic cell of 32 formula units, Hf30Ce2O64, with a smooth cutoff centred at 570 eV (510 in HSE06). Structures were searched with the learned potential PET-MAD, and relaxed on the forces of r²SCAN+rVV10. The cations are in one fixed quasi-random arrangement. The search for the tetragonal phase leans against forms in which Hf and Zr lose their eighth bond, so such a form can lie lower. The film is a bulk cell with no surfaces, whose plane is held at this strain from the same composition's stress-free polar phase (positive is tensile). It can stretch and shear out of that plane. The other phases are clamped to that plane, each in the lowest of the orientations that fit it best. One that wasn't found may last in an orientation that fits less well. Values in r²SCAN, PBEsol and LDA are each relaxed again in that functional, on its own lattice. Gaps are between the last filled and the first empty level on four k-points that include Γ, after a search for lower electronic states, and HSE06's are on the r²SCAN+rVV10 structures. Optical permittivities and Born charges are by perturbation theory, on k-points that our DFT code refines. The ions' harmonic response, the stiffness and the Berry phases are by finite differences on the k-point (¼, ¼, ¼).", "definitions": "Permittivities are relative and at fixed strain, stiffnesses are at fixed field, and piezoelectric constants are the proper ones. All are those of one domain, with no part from moving walls, hopping defects or a change of phase. Axes 1, 2 and 3 are x, y and z, which lie along or near each cell's a, b and c. In the polar phase a is the long axis, and c points along the polarisation as counted from the fluorite structure. The tetragonal phase has a cell like the fluorite's, and its fourfold axis is that of its largest shift, which is usually a. d33f is along the normal of the film, with the plane across it clamped. A mean is a third of the trace. Stiffnesses are the slopes of the stress in the strained state, and C13 is that of σ3. The effective polar frequency is that at which one vibration with all the Born charges' strength would give the ions' part of the permittivity. The shifts are means along axis 3, for a field or a strain along it, and linearity is tested only there. Coordinations are Hoppe's effective ones.", "known_errors": ["Mean errors of r²SCAN+rVV10 against measurements at room temperature, with marks that were set beforehand: monoclinic and polar fluorites' static permittivity, 17% on 4 values (mark 25%); bulk yttria-stabilised zirconia's static permittivity, 21% on 4 values (mark 20%) and 44% on 1 change with doping, which misses; doped tetragonal and cubic films' static permittivity, 41% on 6 values (mark 25%), which misses; yttria-stabilised zirconia's optical permittivity, 9% on 1 value (mark 10%).", "For HfO2 and its alloys alone, the sizes were off by these amounts: static permittivity −31 to +145% (8 values).", "For ZrO2 and its alloys alone, the sizes were off by these amounts: static permittivity −11 to +27% (6 values); optical permittivity +9% (1 value).", "Laboratories differ by up to about half on these permittivities. Stiffnesses, piezoelectric constants, strained films and uncompensated vacancies weren't checked against measurements.", "Against denser k-meshes, in one or two doped cells, the semilocal permittivities, stiffnesses and e33 moved by 0.2% at most, and the shears' e by under 2%, but the one k-point splits tetragonal HfO2's two equal principal values by up to 6%.", "In 16 polar cells VASP, along our DFT code's patterns of shifts, differed on average by 2.9% in the ions' part of ε33, 3.7% in e33 and 0.6% in C33.", "In 3 doped hafnias, the standard deviation between two or three quasi-random arrangements was 0 to 2% in the monoclinic phase's mean static permittivity, 1 to 5% in the polar one's, 18 to 39% in the tetragonal one's and 7 to 43% in e33.", "In 5 doped zirconias, the standard deviation between two or three quasi-random arrangements was 0 to 1% in the monoclinic phase's mean static permittivity, 1 to 10% in the polar one's, 2 to 7% in the tetragonal one's and 3 to 32% in e33."], "doubts": ["Some of these results are doubtful; see the notes after them."], "phases": {"polar orthorhombic (Pca2₁)": {"mean_static_permittivity": {"r²SCAN+rVV10": 21.2, "r²SCAN": 21.8, "PBEsol": 22.6, "LDA": 21.5}, "static_permittivity_normal_to_the_film": {"r²SCAN+rVV10": 22.6, "r²SCAN": 23.4, "PBEsol": 24.1, "LDA": 22.8}, "static_permittivity_11_22_33": {"r²SCAN+rVV10": [18.8, 22.5, 22.3], "r²SCAN": [19.3, 23.3, 22.9], "PBEsol": [20.0, 24.4, 23.3], "LDA": [19.1, 23.3, 22.2]}, "mean_optical_permittivity": {"r²SCAN+rVV10": 4.89, "r²SCAN": 4.87, "PBEsol": 5.33, "LDA": 5.35}, "e33_C_per_m2": {"r²SCAN+rVV10": -1.8, "r²SCAN": -1.58, "PBEsol": -1.71, "LDA": -1.93}, "e31_C_per_m2": {"r²SCAN+rVV10": -1.21, "r²SCAN": -1.38, "PBEsol": -1.17, "LDA": -0.99}, "e32_C_per_m2": {"r²SCAN+rVV10": -1.51, "r²SCAN": -1.48, "PBEsol": -1.46, "LDA": -1.45}, "e15_C_per_m2": {"r²SCAN+rVV10": -0.1, "r²SCAN": -0.14, "PBEsol": -0.09, "LDA": -0.04}, "e24_C_per_m2": {"r²SCAN+rVV10": 0.7, "r²SCAN": 0.7, "PBEsol": 0.75, "LDA": 0.78}, "d33f_pm_per_V": {"r²SCAN+rVV10": -3.16, "r²SCAN": -3.52, "PBEsol": -3.19, "LDA": -2.74}, "C11_C22_C33_GPa": {"r²SCAN+rVV10": [440, 424, 404], "r²SCAN": [422, 424, 412], "PBEsol": [419, 406, 390], "LDA": [452, 425, 399]}, "C23_C13_C12_GPa": {"r²SCAN+rVV10": [148, 144, 184], "r²SCAN": [148, 137, 174], "PBEsol": [145, 142, 178], "LDA": [154, 158, 197]}, "C44_C55_C66_GPa": {"r²SCAN+rVV10": [98, 102, 142], "r²SCAN": [96, 95, 137], "PBEsol": [90, 94, 133], "LDA": [95, 102, 143]}, "gap_eV": {"r²SCAN+rVV10": 2.47, "r²SCAN": 2.42, "PBEsol": 2.17, "LDA": 2.23, "HSE06": 4.11}, "lattice_constants_A": {"r²SCAN+rVV10": [5.2, 5.014, 5.047], "r²SCAN": [5.216, 5.027, 5.064], "PBEsol": [5.196, 5.015, 5.047], "LDA": [5.15, 4.975, 5.003]}, "what_explains_them_in_r²SCAN+rVV10": {"angles_deg": [88.4, 88.6, 88.6], "volume_per_cation_site_A3": 32.87, "density_g_per_cm3": 10.513, "by_element": {"Ce": {"coordination": 6.7, "bond_A": 2.248, "bader_charge_e": 2.41, "mean_born_charge_e": 5.5, "shift_against_O_pm_per_MV_per_cm": 0.91, "shift_against_O_pm_per_percent_of_strain": -1.81}, "Hf": {"coordination": 6.8, "bond_A": 2.12, "bader_charge_e": 2.73, "mean_born_charge_e": 5.24, "shift_against_O_pm_per_MV_per_cm": 0.69, "shift_against_O_pm_per_percent_of_strain": -1.2}, "O": {"coordination": 3.4, "bond_A": 2.124, "bader_charge_e": -1.35, "mean_born_charge_e": -2.63}}, "mean_stress_in_the_plane_GPa": -8.4, "anions'_mean_polar_shift_A": 0.288, "effective_polar_frequency_per_cm": 315, "ions'_part_of_the_permittivity_33": {"linear": 17.5, "between fields of ±1 MV/cm": 17.5}, "with_the_ions_clamped": {"e33_C_per_m2": 0.63, "C33_GPa": 469}, "ions'_part_of_e33_C_per_m2": {"linear": -2.44, "between strains of ±0.5%": -2.44}}}, "tetragonal (P4₂/nmc)": {"orientation": "It has its fourfold axis at about 55° to the film's normal.", "mean_static_permittivity": {"r²SCAN+rVV10": 23.3, "r²SCAN": 25.4, "PBEsol": 24.5, "LDA": 23.0}, "static_permittivity_normal_to_the_film": {"r²SCAN+rVV10": 19.5, "r²SCAN": 21.9, "PBEsol": 20.5, "LDA": 19.8}, "static_permittivity's_principal_values": {"r²SCAN+rVV10": [16.3, 22.8, 30.7], "r²SCAN": [16.4, 26.2, 33.5], "PBEsol": [17.1, 24.1, 32.1], "LDA": [16.9, 22.8, 29.2]}, "mean_optical_permittivity": {"r²SCAN+rVV10": 4.77, "r²SCAN": 4.73, "PBEsol": 5.17, "LDA": 5.21}, "gap_eV": {"r²SCAN+rVV10": 2.46, "r²SCAN": 2.4, "PBEsol": 2.16, "LDA": 2.24, "HSE06": 4.0}, "lattice_constants_A": {"r²SCAN+rVV10": [5.276, 5.122, 5.129], "r²SCAN": [5.306, 5.137, 5.145], "PBEsol": [5.276, 5.126, 5.133], "LDA": [5.211, 5.082, 5.088]}, "share_of_Hf_and_Zr_with_eight_bonds_of_those_that_vacancies_allow": {"r²SCAN+rVV10": 0.07, "r²SCAN": 0.07, "PBEsol": 0.07, "LDA": 0.07}, "what_explains_them_in_r²SCAN+rVV10": {"angles_deg": [86.3, 86.9, 86.7], "volume_per_cation_site_A3": 34.48, "density_g_per_cm3": 10.022, "by_element": {"Ce": {"coordination": 7.0, "bond_A": 2.285, "bader_charge_e": 2.42, "mean_born_charge_e": 5.39, "shift_against_O_pm_per_MV_per_cm": 0.85}, "Hf": {"coordination": 6.3, "bond_A": 2.122, "bader_charge_e": 2.73, "mean_born_charge_e": 5.11, "shift_against_O_pm_per_MV_per_cm": 0.89}, "O": {"coordination": 3.2, "bond_A": 2.132, "bader_charge_e": -1.35, "mean_born_charge_e": -2.56}}, "mean_stress_in_the_plane_GPa": 2.8, "anions'_mean_tetragonal_shift_along_a_b_c_A": [0.34, 0.0, 0.02], "effective_polar_frequency_per_cm": 282, "ions'_part_of_the_permittivity_33": {"linear": 21.2, "between fields of ±1 MV/cm": 21.3}}}, "monoclinic (P2₁/c)": {"orientation": "It has its long axis (when stress-free) at about 55° to the film's normal, its twofold axis at about 55° to the film's normal and the normal within its acute angle.", "mean_static_permittivity": {"r²SCAN+rVV10": 22.8, "r²SCAN": 23.0, "PBEsol": 23.2, "LDA": 22.7}, "static_permittivity_normal_to_the_film": {"r²SCAN+rVV10": 22.0, "r²SCAN": 22.3, "PBEsol": 22.6, "LDA": 22.2}, "static_permittivity's_principal_values": {"r²SCAN+rVV10": [15.9, 21.5, 31.0], "r²SCAN": [15.9, 22.0, 31.2], "PBEsol": [16.7, 22.1, 30.7], "LDA": [16.7, 21.3, 30.0]}, "mean_optical_permittivity": {"r²SCAN+rVV10": 4.71, "r²SCAN": 4.68, "PBEsol": 5.11, "LDA": 5.15}, "gap_eV": {"r²SCAN+rVV10": 2.56, "r²SCAN": 2.55, "PBEsol": 2.28, "LDA": 2.29, "HSE06": 4.18}, "lattice_constants_A": {"r²SCAN+rVV10": [5.039, 5.16, 5.352], "r²SCAN": [5.053, 5.175, 5.376], "PBEsol": [5.039, 5.161, 5.354], "LDA": [4.997, 5.116, 5.294]}, "what_explains_them_in_r²SCAN+rVV10": {"angles_deg": [83.7, 87.0, 88.8], "volume_per_cation_site_A3": 34.53, "density_g_per_cm3": 10.007, "by_element": {"Ce": {"coordination": 6.4, "bond_A": 2.246, "bader_charge_e": 2.42, "mean_born_charge_e": 5.39, "shift_against_O_pm_per_MV_per_cm": 0.61}, "Hf": {"coordination": 6.4, "bond_A": 2.111, "bader_charge_e": 2.73, "mean_born_charge_e": 5.2, "shift_against_O_pm_per_MV_per_cm": 0.46}, "O": {"coordination": 3.2, "bond_A": 2.121, "bader_charge_e": -1.35, "mean_born_charge_e": -2.61}}, "mean_stress_in_the_plane_GPa": -3.4, "effective_polar_frequency_per_cm": 293, "ions'_part_of_the_permittivity_33": {"linear": 12.0, "between fields of ±1 MV/cm": 12.0}}}}, "changes": {"from": "HfO2 with Ce on 6.25% of the cation sites, as a (111) film at 0% biaxial strain", "the polar phase's static permittivity normal to the film": {"r²SCAN+rVV10": 0.3, "r²SCAN": 0.3, "PBEsol": 0.4, "LDA": 0.4, "methods_agree_on_the_sign": "yes"}, "the polar phase's e33, in C/m²": {"r²SCAN+rVV10": -0.35, "r²SCAN": -0.27, "PBEsol": -0.34, "LDA": -0.42, "methods_agree_on_the_sign": "yes"}, "the polar phase's d33 with its plane clamped, in pm/V": {"r²SCAN+rVV10": -0.9, "r²SCAN": -0.98, "PBEsol": -1.0, "LDA": -0.92, "methods_agree_on_the_sign": "yes"}, "the tetragonal phase's static permittivity normal to the film, with its fourfold axis at about 55° to the film's normal": {"r²SCAN+rVV10": -68.9, "r²SCAN": -118.3, "PBEsol": -65.4, "LDA": -35.4, "methods_agree_on_the_sign": "yes"}, "the monoclinic phase's static permittivity normal to the film, with its long axis (when stress-free) at about 55° to the film's normal, its twofold axis at about 55° to the film's normal and the normal within its acute angle": {"r²SCAN+rVV10": -3.1, "r²SCAN": -1.0, "PBEsol": -2.4, "methods_agree_on_the_sign": "yes", "note": "In at least one method the other case's monoclinic cell is far from its pure phase."}}, "r²SCAN+rVV10_structure_of_the_polar_phase": {"cell_A": [[10.398, 0.137, 0.15], [0.105, 10.027, 0.15], [0.105, 0.137, 10.093]], "fractional_positions": {"Ce": "0.9909 0.0018 0.9929; 0.7587 0.4960 0.7449", "Hf": "0.9847 0.9915 0.4999; 0.0175 0.7564 0.7495; 0.0172 0.7573 0.2497; 0.9854 0.4910 0.0018; 0.9874 0.4917 0.4955; 0.0169 0.2604 0.7484; 0.0168 0.2606 0.2557; 0.7623 0.9879 0.7458; 0.7665 0.9884 0.2513; 0.7338 0.7631 0.0050; 0.7328 0.7614 0.4978; 0.7660 0.4902 0.2487; 0.7310 0.2607 0.0005; 0.7322 0.2549 0.4963; 0.4834 0.9934 0.0019; 0.4828 0.9907 0.4997; 0.5146 0.7604 0.7541; 0.5163 0.7583 0.2511; 0.4846 0.4933 0.0019; 0.4843 0.4901 0.4997; 0.5142 0.2540 0.7513; 0.5165 0.2574 0.2512; 0.2656 0.9880 0.7499; 0.2661 0.9891 0.2508; 0.2354 0.7553 0.9998; 0.2328 0.7580 0.5002; 0.2667 0.4882 0.7493; 0.2671 0.4899 0.2519; 0.2350 0.2634 0.0037; 0.2345 0.2572 0.4997", "O": "0.8663 0.8516 0.8717; 0.8812 0.8493 0.6233; 0.8709 0.8528 0.3758; 0.8769 0.8479 0.1287; 0.9396 0.5874 0.8196; 0.8216 0.5901 0.5510; 0.9376 0.5833 0.3090; 0.8138 0.5864 0.0641; 0.8754 0.3438 0.8797; 0.8842 0.3496 0.6191; 0.8683 0.3542 0.3756; 0.8818 0.3538 0.1272; 0.9290 0.0858 0.7937; 0.8110 0.0817 0.5593; 0.9346 0.0867 0.3147; 0.8097 0.0913 0.0726; 0.6162 0.8991 0.8760; 0.6293 0.8918 0.6251; 0.6176 0.8939 0.3751; 0.6308 0.8979 0.1273; 0.6819 0.6716 0.8278; 0.5725 0.6511 0.5782; 0.6854 0.6619 0.3184; 0.5648 0.6609 0.0707; 0.6094 0.3863 0.8783; 0.6261 0.3840 0.6192; 0.6181 0.3943 0.3722; 0.6321 0.3959 0.1252; 0.6837 0.1593 0.8186; 0.5637 0.1545 0.5689; 0.6835 0.1600 0.3184; 0.5619 0.1615 0.0689; 0.3697 0.8535 0.8766; 0.3814 0.8505 0.6248; 0.3688 0.8526 0.3760; 0.3841 0.8533 0.1249; 0.4357 0.5862 0.8185; 0.3180 0.5877 0.5682; 0.4345 0.5874 0.3181; 0.3166 0.5873 0.0710; 0.3671 0.3527 0.8747; 0.3811 0.3505 0.6242; 0.3702 0.3531 0.3758; 0.3822 0.3530 0.1254; 0.4288 0.0865 0.8175; 0.3147 0.0868 0.5706; 0.4334 0.0865 0.3177; 0.3130 0.0883 0.0695; 0.1239 0.8846 0.8683; 0.1321 0.8947 0.6233; 0.1177 0.8937 0.3741; 0.1399 0.8876 0.1283; 0.1875 0.6573 0.8184; 0.0667 0.6580 0.5693; 0.1844 0.6585 0.3222; 0.0646 0.6616 0.0659; 0.1199 0.3934 0.8748; 0.1337 0.3932 0.6253; 0.1207 0.3935 0.3749; 0.1336 0.4008 0.1274; 0.1740 0.1502 0.8313; 0.0654 0.1606 0.5651; 0.1859 0.1600 0.3210; 0.0681 0.1733 0.0783"}}, "notes_on_the_results": {"doubts": ["In every method the tetragonal cell has distorted with the cell's own period, and only 7% of the Hf and Zr that could have eight bonds keep them. That can halve its permittivity.", "In every method the monoclinic cell lies 36 to 43% of the way from the pure phase to the tetragonal phase, so its permittivity can be far from an undistorted one's."]}, "run_times": ["one phase's search with PET-MAD, and its r²SCAN+rVV10 relaxations in our DFT code, 6 runs (96 atoms): 307 to 519 s each on 4 vCPUs (AMD EPYC).", "one phase's r²SCAN+rVV10 relaxations in our DFT code as a clamped film, with starts and steps from PET-MAD, 3 runs (96 atoms): 152 to 224 s each on 8 vCPUs (AMD EPYC).", "r²SCAN+rVV10 relaxations and responses to fields and strains, for 3 phases, in our DFT code (96 atoms): 4,143 s on 16 vCPUs (AMD EPYC).", "the phases relaxed again in r²SCAN, in our DFT code, with steps from PET-MAD (96 atoms): 285 s on 8 vCPUs (AMD EPYC).", "r²SCAN relaxations and responses to fields and strains, for 3 phases, in our DFT code (96 atoms): 2,617 s on 16 vCPUs (AMD EPYC).", "the phases relaxed again in PBEsol, in our DFT code, with steps from PET-MAD (96 atoms): 126 s on 8 vCPUs (AMD EPYC).", "PBEsol relaxations and responses to fields and strains, for 3 phases, in our DFT code (96 atoms): 2,530 s on 16 vCPUs (AMD EPYC).", "the phases relaxed again in LDA, in our DFT code, with steps from PET-MAD (96 atoms): 173 s on 8 vCPUs (AMD EPYC).", "LDA relaxations and responses to fields and strains, for 3 phases, in our DFT code (96 atoms): 1,296 s on 16 vCPUs (AMD EPYC).", "HSE06 single points in our DFT code, with a search for lower electronic states (96 atoms): 42 s on one H200."]}